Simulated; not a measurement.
{"step": "[CH3][N]1[SiH]2[N]([CH3])[C]12[CH3]* → cyclo[C(CH3)N(CH3)SiHN(CH3)]*", "face": "Ni(111)", "about": "Part of a network of reactions for the thermal atomic layer deposition of Ni on itself. The slab was cut from the crystal at rev-vdW-DF2's lattice (a = 3.497 Å), and is 6.1 Å thick, with its lowest 50% of atoms held. It's a magnet in rev-vdW-DF2, with up to 0.7 μB on an atom, and the learned potentials that proposed its structures take no spin. In rev-vdW-DF2's tests of this slab with Cl, CO and an adatom, a finer k-mesh than the energies' moved an energy of adsorption by up to 0.01 eV (0.8%), a wider cell (where the site was the same) by 0.007 eV (0.4%), and more held layers by 0.01 eV (0.6%), where the percentages are of those energies' mean size. r²SCAN+rVV10 makes the clean slab a stronger magnet than rev-vdW-DF2 does (0.81 μB an atom against 0.65), and can stand apart on it: counted from CH₄ and H₂, it puts a C atom 0.48 eV higher, against at most 0.13 on the pure metals without spin.", "method": "Plane-wave PAW DFT in our DFT code. rev-vdW-DF2 made the structures and vibrations, from starts that learned potentials proposed, and r²SCAN+rVV10, optB88-vdW and RPBE are single points on those structures. optB88-vdW is close kin to rev-vdW-DF2, so their agreement shows little, and RPBE has no dispersion, so it binds large fragments too weakly. A star marks what is adsorbed. Each fragment is alone in its cell on a clean face, where a film that grows is crowded and rough. Energies are electronic, with no zero-point energy unless they say so. The slab is Ni64, with its lowest 32 atoms held, in a cell of 0.85 nm² by 25 Å, with a dipole correction. Its k-mesh is 2×2 shifted for structures and 3×3 shifted for energies, which are extrapolated from a Gaussian smearing of 0.2 eV. Each energy had a search for lower electronic states. rev-vdW-DF2's also tested for a magnet, and the other methods have spin only where it found one. Wavenumbers are with the slab held still, so by the reduced mass the stretch of a bond to one of its atoms is too low, by up to about half where that atom is much the lighter. Reactants and products are each at their lowest found, and apart, from runs that aren't among those timed here. For a metal complex that any cycle doses, a whole silane, H2, O2, O3 and N2O, that is only among the forms in which it lands from the gas. Free molecules and solids were relaxed in rev-vdW-DF2 too, in cells and meshes of their own, and each method has one cutoff for them and the slab. Atoms count as bonded within 1.22 times the sum of their covalent radii plus 0.1 Å, and hollows of different stacking aren't told apart.", "search": "The learned potential PET-MAD began 36 scans and 80 guesses with the bonds half made, and refined the lowest, which it also tried at 24 other places. Another learned potential climbed from 32 copies of the lowest tops. DFT tried 3 of the lowest paths, and a lower one may exist. Moves between sites and conformers are taken to be faster than the step. One calculator jumped between all these structures, which is the likely cause of any warning on its trajectory's energy.", "known_errors": ["Against 15 barriers of small molecules on Ru, Rh, Ir and NiAl, derived from measurements (three are those of functionals that match molecular beams, one of them RPBE), the mean absolute error was 0.41 eV (46% of the mean size) in rev-vdW-DF2, 0.50 (55%) in r²SCAN+rVV10, 0.35 (39%) in optB88-vdW and 0.16 (18%) in RPBE. On average rev-vdW-DF2 put the 7 from the gas 0.56 eV (77%) too low, the 5 splittings on the surface 0.29 eV (31%) too low and the 3 recombinations 0.28 eV (22%) too high. In rev-vdW-DF2, 29 differences between them of over 0.2 eV (0.87 on average) were 58% off, and 86% had the right sign. So rev-vdW-DF2 missed our pass mark (0.2 eV and 25%, with differences under 50% off and 85% right in sign). RPBE met it. Trends between faces are barely tested. No measured case had a halogen, a precursor or a large ligand, or was on Mo or a silicide.", "A random 162 steps were searched again on PET-MAD alone, about three times as hard and from another seed. In rev-vdW-DF2 its top was over 0.1 eV lower (about 14% of a typical barrier) in 24, and that much higher in 11. Only 10 of the lower ones were converged saddles that lead to the products, and those were at most 0.5 eV lower.", "As a test of the program alone, VASP made r²SCAN+rVV10 single points on the same structures for 1099 steps of smaller fragments without spin. Its barriers differed from our DFT code's by a mean 0.004 eV (0.6% of their mean size), and by at most 0.03."], "outcome": "The top is a saddle that was converged on DFT's forces, with a negative curvature along its mode. DFT relaxations from its two sides gave the structures before and after it. Those could stop at 0.05 eV/Å, so either may be a shelf and no true minimum.", "top_above_the_reactants_eV": {"rev-vdW-DF2": 0.56, "r²SCAN+rVV10": 0.57, "optB88-vdW": 0.47, "RPBE": 1.02, "range": "0.55 eV, 84% of their mean size (0.10 eV without RPBE)"}, "top_above_the_free_molecule_eV": {"rev-vdW-DF2": -3.05, "r²SCAN+rVV10": -3.33, "optB88-vdW": -3.08, "RPBE": -1.43, "range": "1.90 eV, 70% of their mean size (0.28 eV without RPBE)", "signs": "agree"}, "reaction_energy_eV": {"optB88-vdW": 0.61, "RPBE": 1.39, "signs": "agree"}, "rates": {"about": "By transition-state theory, at kT/h over the highest in free energy of the top and the two sides, with no tunnelling, diffusion or count of equivalent paths. Where two fragments meet, a constant is per site, and is to be multiplied by both coverages. The adsorbate's atoms vibrate harmonically on a rigid slab, with imaginary modes and those under 50 cm⁻¹ raised to that, which understates the entropy of what is loosely bound.", "°C": [200, 300, 400], "forward": {"rev-vdW-DF2_zero_point_change_to_the_top_eV": 0.0, "rev-vdW-DF2_prefactor_over_the_top_at_300_°C_per_s": "2.4e+11", "log10_rate_constant_per_s": {"optB88-vdW": [6.2], "RPBE": [-4.2, -1.5, 0.3], "range_without_RPBE": [0.0, 0.0, 0.1]}}, "backward": "In every method its free energy only falls, so it's at the theory's ceiling of kT/h, about 1e13 per s.", "from_the_gas": {"about": "Of an ideal gas that is trapped at every collision, and then either leaves or takes this step, on 15 sites a nm².", "collisions_per_site_and_s_at_10_Pa": [7600.0, 6900.0, 6300.0], "log10_chance_per_collision": {"rev-vdW-DF2": [0.0, 0.0, 0.0], "r²SCAN+rVV10": [0.0, 0.0, 0.0], "optB88-vdW": [0.0, 0.0, 0.0], "RPBE": [0.0, 0.0, -0.2], "range": [0.0, 0.0, 0.2], "range_without_RPBE": [0.0, 0.0, 0.0]}}}, "in_rev-vdW-DF2": {"apart": {"[CH3][N]1[SiH]2[N]([CH3])[C]12[CH3]*": "Si to 3 Ni; H to 1 Ni", "cyclo[C(CH3)N(CH3)SiHN(CH3)]*": "C to 1 Ni; N to 1 Ni (×2); Si to 3 Ni"}, "along_the_path": {"before": {"eV_against_the_top_on_the_structures_mesh": -0.32, "parting_Si6–C13_Å": 2.34, "bonded": "Si to 3 Ni"}, "top": {"eV_against_the_top_on_the_structures_mesh": 0.0, "parting_Si6–C13_Å": 2.58, "bonded": "Si to 3 Ni; N to 1 Ni"}, "after": {"eV_against_the_top_on_the_structures_mesh": -0.31, "parting_Si6–C13_Å": 2.81, "bonded": "N to 1 Ni (×2); Si to 3 Ni"}}, "at_the_top": {"bonds_to_the_slab_Å": {"Si6–Ni(s)": [2.2, 2.31, 2.4], "N8–Ni(s)": [2.07]}, "own_bonds_Å": {"C1–N5": 1.45, "N5–Si6": 1.86, "Si6–H7": 1.5, "N8–C9": 1.47, "N5–C13": 1.33, "N8–C13": 1.35, "C13–C14": 1.5}, "bader_charge_e": 0.38, "bader_charges_e": {"C1": 0.33, "N5": -1.41, "Si6": 1.66, "N8": -1.11, "C9": 0.32, "C13": 0.99, "C14": 0.01}, "work_function_eV": {"clean": 5.33, "with_it": 3.67}, "d_band_centre_of_the_bonded_atoms_when_clean_eV": -1.46, "moment_of_the_cell_μB": {"clean": 41.45, "with_it": 40.14}, "largest_move_of_a_slab_atom_Å": 0.23, "wavenumbers_cm-1": "126i 59 67 77 84 105 141 160 183 190 208 256 267 316 321 418 447 524 547 612 769 802 940 996 1023 1077 1086 1108 1130 1175 1343 1353 1384 1399 1407 1420 1422 1429 1436 1451 1486 2060 2878 2892 2938 2939 2955 2971 2997 3001 3048", "structure_Å": "C1 0.00 0.00 3.10; H2 -0.02 -0.07 4.20; H3 -0.07 -1.01 2.66; H4 -0.88 0.56 2.76; N5 1.19 0.70 2.65; Si6 1.35 2.35 1.80; H7 1.48 3.19 3.04; N8 3.37 1.05 2.29; C9 4.66 1.17 2.96; H10 5.18 2.06 2.55; H11 5.32 0.30 2.77; H12 4.54 1.31 4.05; C13 2.44 0.27 2.87; C14 2.73 -0.92 3.72; H15 2.58 -0.69 4.79; H16 3.76 -1.26 3.56; H17 2.05 -1.74 3.45; Ni(s) 1.07 0.82 -0.03; Ni(s) -0.11 2.98 0.13; Ni(s) 2.37 3.03 -0.03; Ni(s) 3.56 0.87 0.23"}}, "notes": ["Past the top further bonds part, to give SiHN(C(CH3)(NCH3))(CH3)*, so the path doesn't end at the equation's products, and any backward rate follows only from detailed balance.", "In rev-vdW-DF2, r²SCAN+rVV10, optB88-vdW, RPBE the top lies below the reactants or the products, so the barrier is only the rise to the higher of those."], "doubts": ["Some of these results are doubtful; see the notes after them."], "notes_on_the_results": {"doubts": ["On PET-MAD the molecule broke as it landed in 69 of 112 tries, so it probably also has a faster way to split than this one."]}, "run_times": ["a search for a fragment's poses with the learned potential PET-MAD (81 atoms): 2,310 s on 16 vCPUs (Intel Xeon).", "a search for a step's saddles with the learned potential PET-MAD (81 atoms): 3,738 s on 16 vCPUs (Intel Xeon).", "rev-vdW-DF2 search for a saddle and its ends in our DFT code, with the learned potential PET-MAD choosing the steps, 2 runs (81 atoms): 942 to 1,391 s each on 16 vCPUs (AMD EPYC, Intel Xeon).", "rev-vdW-DF2 relaxation of a slab in our DFT code (64 atoms): 78 s on 16 vCPUs (AMD EPYC).", "rev-vdW-DF2 single point on a slab in our DFT code, with a search for lower electronic states, 3 runs (64 to 81 atoms): 123 to 237 s each on 16 vCPUs (AMD EPYC).", "r²SCAN+rVV10 single point on a slab in our DFT code, with a search for lower electronic states, 2 runs (64 to 81 atoms): 776 to 859 s each on 16 vCPUs (AMD EPYC, Intel Xeon).", "optB88-vdW single point on a slab in our DFT code, with a search for lower electronic states, 2 runs (64 to 81 atoms): 389 to 463 s each on 16 vCPUs (Intel Xeon).", "RPBE single point on a slab in our DFT code, with a search for lower electronic states, 2 runs (64 to 81 atoms): 125 to 187 s each on 16 vCPUs (AMD EPYC, Intel Xeon).", "searches for saddles and their ends with a learned potential, and not DFT (81 atoms): 12 s on one shared H100.", "rev-vdW-DF2 force constants of an adsorbate by finite differences in our DFT code, 3 runs (81 atoms): 870 to 1,383 s each on 16 vCPUs (AMD EPYC, Intel Xeon)."]}